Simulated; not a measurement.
{"formula": "NiRhCu4", "space_group": "P4/mmm", "property": "magnetocrystalline anisotropy and orbital moments", "method": {"name": "r²SCAN with spin–orbit coupling, in the projected form, by second variation, summed by tetrahedra", "program": "dft", "known_error": "On 20 ferromagnetic metals in our tests, given their measured structures and orders, it had the measured easy direction for 16 and the anisotropy constant within a factor of two for 10, but another order can reverse its sign. r²SCAN has no unique form for spins that can tilt. On 60 random magnets with small cells, in the DFT code but with smearing, older PAW data and coarser k-meshes, the spin–orbit part in its multicollinear form, which we trust less, differed from the projected form's by a median of 21%, and had the other sign for 6. In the projected form, second variation came within 10% of self-consistent runs for 56 of the 58 of those that had both."}, "notes": ["The anisotropy is for 0 K, and includes the dipolar energy. We haven't tested the orbital moments against measurements.", "The remaining notes are on the crystal's structure and ground state.", "r²SCAN can give a metal moments that are too large, or that the real one lacks, and can choose the wrong order."], "caution": "The crystal's structure or ground state is in some doubt; see the notes after the results.", "structure": {"cell": {"a": 2.58, "c": 10.585}, "sites": [["Ni", "1a", 0, 0, 0], ["Rh", "1d", 0.5, 0.5, 0.5], ["Cu", "2g", 0, 0, 0.3206], ["Cu", "2h", 0.5, 0.5, 0.1568]], "relaxed_in": "r²SCAN", "starting_structure": "a calculated one from the Alexandria database"}, "values": {"anisotropy_constant_MJ_per_m3": 2.72, "anisotropy_energy_meV_per_magnetic_atom": 1.2, "easy_axis": "c", "direction_is_clear_of_the_k_point_error": true, "spin_magnetisation_T": 0.12, "orbital_moments_μB": {"spins along c": {"Ni": 0.017, "Rh": 0.06}, "spins along a": {"Ni": 0.014, "Rh": 0.065}}}, "ground_state": {"method": "r²SCAN", "program": "dft", "energy_above_hull_meV_per_atom": 58, "magnetic_order": "ferromagnetic", "kind_of_order_is_decided_in_this_method": false}, "notes_on_the_results": {"notes": ["Spin–orbit coupling is added to the collinear state by second variation. In r²SCAN the spin moments within atomic spheres are Ni 0.17, Rh 0.57 μB.", "The easy axis is c. Spins at right angles to it, along a, cost 1.19 meV per magnetic atom more, so K = 2.72 MJ/m³, to within about 0.14 from the k-points and how they are summed.", "In meV per magnetic atom, the energy along a less that along c is made of +1.07 from spin–orbit coupling in second variation with smearing, +0.12 from removing the smearing and +0.00 from the dipolar fields between the atoms (without a sample's shape). Half the change in each element's spin–orbit energy is Ni +0.00, Rh +1.03, Cu −0.01. That splits what two elements cause together equally between them, and would add up to the first part if second order were exact.", "Orbital moments are means over a site's atoms, projected on orthogonalised (Löwdin) atomic orbitals, in second variation, and positive where parallel to the atom's spin.", "The anisotropy field 2|K|/M would be 55.1 T and the hardness 14.93, but no field, magnetic hardness or energy product is given as a value where μ₀M is under 0.2 T.", "The dipolar part is summed over the spin density of the run without spin–orbit coupling. It leaves out each atom's field on itself, taking an atom to be all the points that lie nearest to it.", "In its projected form, r²SCAN sees the spin density only along the direction that is being tested, so a tilt of the spins away from that direction has no exchange field.", "The finest k-mesh has 5,184 points. The directions' energies are summed on it by tetrahedra, which have no smearing but converge more slowly with the k-mesh. The density, the spin and orbital moments and the elements' shares have a Gaussian smearing of 0.1 eV. The PAW data and the cutoff, of 528 eV, are the defaults of the DFT code.", "The remaining notes are on the crystal's structure and ground state.", "The magnetic order is undecided, since the lowest states are too close to rank with confidence.", "The ground state leaves out spin–orbit coupling, which is strong on Rh, and can change or remove the moments, and with them the order and any gap."]}, "run_times": {"this_property": ["r²SCAN single point (6 atoms, 648 k-points, spin-polarised): 42 s on 4 vCPUs (Intel Xeon).", "NumPy and SciPy, dipolar sum over the spin density: 4 s on 4 vCPUs (Intel Xeon).", "r²SCAN single point with force-theorem magnetic anisotropy, continued from the converged state (6 atoms, 648 k-points, 5,184-point k-mesh for the non-self-consistent bands, spin-polarised): 4.4 min on 4 vCPUs (Intel Xeon).", "Together these used 21 vCPU-minutes."]}}